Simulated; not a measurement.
{"formula": "Ti4C2S", "space_group": "Cmcm", "property": "Bader charges", "method": {"name": "r²SCAN, with Bader's analysis of the density", "program": "our DFT code", "known_error": "In our tests on over 100 crystals, our DFT code's and VASP's mean charges of an element differed by 0.01 e in the median, and by about 0.3 e at most, in perchlorates, where our DFT code's match a calculation with all the electrons."}, "notes": ["Sites are numbered by element in the order of the structure's list, and are given only where an element's atoms differ by 0.05 e or more.", "A Bader charge is not an oxidation state: in a salt it's usually smaller, and in an alloy it also counts how the atoms share the space.", "Our own script averages the atoms' charges, and gives any maximum of the density on a bond between two like atoms of a non-metal or metalloid to those atoms.", "Electrons between the atoms, as in an electride, count as an atom's unless the density has a maximum there."], "structure": {"cell": {"a": 3.161, "b": 10.286, "c": 10.602}, "sites": [["Ti", "4a", 0, 0, 0], ["Ti", "4c", 0, 0.432, 0.25], ["Ti", "8f", 0, 0.2639, 0.6098], ["C", "8f", 0, 0.3643, 0.063], ["S", "4c", 0, 0.1079, 0.25]], "relaxed_in": "r²SCAN", "starting_structure": "a calculated one from the Alexandria database"}, "values": {"mean_charges_e": {"Ti": 1.44, "C": -2.08, "S": -1.59}, "charges_of_unlike_sites_e": {"Ti1": 1.61, "Ti2": 1.34, "Ti3": 1.4}, "mean_basin_volumes_Å3": {"Ti": 9.8, "C": 13.6, "S": 19.8}}, "ground_state": {"method": "r²SCAN", "program": "our DFT code", "energy_above_hull_meV_per_atom": 47, "magnetic_order": "none"}, "run_times": {"this_property": ["Our DFT code, r²SCAN single point with Bader charges (14 atoms, 576 k-points): 15 s on 16 vCPUs (AMD EPYC)."]}}